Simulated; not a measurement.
{"formula": "IrSbS", "space_group": "Pbca", "property": "point defect", "of": {"defect": "As on S's site"}, "method": {"name": "r²SCAN supercell at one k-point, searched from several starting structures in PBEsol, corrected for its size, and set against HSE06's band edges", "program": "VASP 6.6.1, with our DFT code for the band edges and the permittivity, and pydefect 0.10.1 for the correction", "known_error": "Twenty-four acceptors' levels were 0.26 eV from measured ones on average, and mostly too deep; formation energies were 0.5 eV off for Schottky and Frenkel pairs, nearly all in halides, and a like calculation of neutral oxygen vacancies was 0.8 eV off."}, "notes": ["Charges from +1 to −1 were calculated, in a supercell of 96 atoms whose images lie 12.3 Å apart. There, at one mean-value k-point, away from Γ, VASP relaxed nine defect structures with PBEsol, and then, with r²SCAN, the best at each charge that the defect held. A relaxation stops, often at its first step in the second functional, once it is predicted to gain under 4 meV more in the first or 8 meV in the second, and that gain is counted. One that runs out of steps may have up to 50 meV left. The size correction (after Kumagai and Oba) uses a static permittivity of 17.3 to 19.3 by axis.", "Only the nearest neighbours are listed, so longer bonds may be left out.", "The remaining notes are on the crystal's structure and ground state.", "The gap in r²SCAN is typically 20 to 30% too narrow, by our tests."], "caution": "Some of these results are doubtful; see the notes after them.", "structure": {"cell": {"a": 6.074, "b": 6.159, "c": 12.189}, "sites": [["Ir", "8c", 0.0102, 0.1755, 0.1202], ["Sb", "8c", 0.118, 0.061, 0.3203], ["S", "8c", 0.1226, 0.6905, 0.5675]], "relaxed_in": "r²SCAN", "starting_structure": "a guess, made by putting other elements into another crystal's structure, and relaxing or resizing it with learned potentials"}, "values": {"host_band_gap_eV": 2.08, "stable_charges": null, "transition_levels": [{"charges": "0/-1", "above_valence_band_eV": null, "below_conduction_band_eV": null}], "formation_energy_with_fermi_level_at_valence_band_top_eV": {"0": null, "-1": 1.62}, "formation_energy_with_fermi_level_in_mid_gap_eV": 0.58, "growth_for_these_energies": {"favours_the_defect": "most", "chemical_potentials_from_elements_at_0_K_eV": {"As": -1.01, "S": -1.1}, "in_equilibrium_with": ["solid IrSb₂ from the Materials Project", "solid IrAsS (structure by analogy)"]}, "unpaired_electrons": {"0": 1, "-1": 0}}, "ground_state": {"method": "r²SCAN", "program": "our DFT code", "energy_above_hull_meV_per_atom": 0, "magnetic_order": "none"}, "notes_on_the_results": {"notes": ["Aligned by the mean electrostatic potential, HSE06's valence-band top lies 0.47 eV below r²SCAN's, and its conduction-band bottom 0.20 eV above r²SCAN's, whose gap is 1.42 eV with the supercell's settings. These values leave out spin–orbit coupling, which hardly changes the ground state's gap. Unless it is said below, a deep level stays put while those edges move, so its depth changes by that edge's shift.", "At a charge of −1, it has 3 Ir at 2.47 Å and 1 Sb at 2.57 Å, where S had 3 Ir at 2.43 to 2.46 Å and 1 Sb at 2.52 Å. At a charge of +1, it has 3 Ir at 2.38 to 2.50 Å and 1 Sb at 2.57 Å, where S had 3 Ir at 2.43 to 2.46 Å and 1 Sb at 2.52 Å.", "At a charge of 0 the defect can capture an electron from the conduction-band bottom, which frees 1.86 eV. Its luminescence isn't settled, since its level (0/−1) turns on whether one of its orbitals moves with a band edge, which is in doubt, so these numbers are only for information. The atoms then move, by 1.9 amu^½ Å in mass-weighted distance, and give 0.16 eV to phonons, so the emission peaks at 1.70 eV. Of that relaxation, 0.02 eV is the correction for the cell's size, mostly for the ions' polarisation beyond it. The motion and its forces are only those within the cell. By the forces that set off that motion, the phonons' mean energy is 25 meV, and so the Huang–Rhys factor is 6.3. That makes the band 0.15 eV wide at half its height in the cold, and 0.22 eV at 300 K. The two states' parabolas cross 4.6 eV up, which is the classical barrier to capture without light. Any error in HSE06's gap passes into these energies. This capture is at the level (0/−1), 0.22 eV above the valence-band top and 1.86 eV below the conduction-band bottom. That isn't among the levels above, since the state at a charge of 0 misses being stable by 0.43 eV where it comes nearest. In that state, with one unpaired electron and 40% of the atoms' spin on two Ir and one As, it has 3 Ir at 2.43 to 2.49 Å and 1 Sb at 2.57 Å, where S had 3 Ir at 2.43 to 2.46 Å and 1 Sb at 2.52 Å.", "The charge 0 misses being stable by 0.43 eV. But its hole is taken to move with the valence-band top from r²SCAN to HSE06, which adds 0.47 eV, while those at +1 aren't, in much the same structure. So it may be stable, and its energy and levels aren't settled. Whether a charge more positive than 0 is stable isn't known, since that turns on an energy that this method can't give.", "These numbers aren't settled, and are only for information. The charges that came out stable are +1 and −1. With the Fermi level at the valence-band top, the formation energy came out at 0.31 eV at a charge of +1 and 1.40 eV at 0. Counted from the valence-band top, the runs put the level (+1/−1) at 0.66 eV.", "With the Fermi level less than 0.47 eV below the conduction-band bottom its energy is below zero, so it would form until it had pushed the Fermi level back.", "Another form of this crystal is 4 meV per atom lower, so this one may be unstable to a distortion that this supercell can't hold."]}, "run_times": {"this_property": ["Our DFT code, r²SCAN single point (24 atoms, 24 k-points): 16 s on 4 vCPUs (AMD EPYC).", "Our DFT code, HSE06 single point with band energies (24 atoms, 75 k-points, bands at 6 k-points): 7.0 min on 32 vCPUs (AMD EPYC).", "Our DFT code, r²SCAN single point with band energies (24 atoms, 75 k-points, bands at 4 k-points): 9 s on 16 vCPUs (AMD EPYC).", "Our DFT code, r²SCAN DFPT Γ-point phonons, permittivity and Born charges with their ground state (24 atoms, 48 k-points, further k-points of its own for the field's response): 2.7 min on 16 vCPUs (AMD EPYC).", "pydefect, finite-size charge corrections, 10 runs: 2 to 4 s each on 4 vCPUs, summing to 24 s.", "Its runs, timed or not, include those on the perfect crystal, and any on an element, but not those behind its hull of competing phases."]}}